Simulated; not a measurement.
{"formula": "ZrTi2ZnN", "space_group": "P4/mmm", "property": "a calculation that gave no result", "of": {"calculation": "magnetocrystalline anisotropy", "settings": {"functional": "r2SCAN", "self-consistent": false}}, "method": {"name": "magnetocrystalline anisotropy, for the crystal as relaxed in r²SCAN", "program": "dft"}, "caution": "The crystal's structure or ground state is in some doubt; see the notes after the results.", "structure": {"cell": {"a": 4.093, "c": 4.47}, "sites": [["Zr", "1a", 0, 0, 0], ["Ti", "2e", 0, 0.5, 0.5], ["Zn", "1c", 0.5, 0.5, 0], ["N", "1b", 0, 0, 0.5]], "relaxed_in": "r²SCAN", "starting_structure": "a calculated one from the Alexandria database"}, "ground_state": {"method": "r²SCAN", "program": "dft", "energy_above_hull_meV_per_atom": 57, "magnetic_order": "ferromagnetic", "kind_of_order_is_decided_in_this_method": false}, "notes_on_the_results": {"notes": ["The anisotropy is not settled, since the spins' response to spin–orbit coupling could not be solved.", "The remaining notes are on the crystal's structure and ground state.", "The magnetic order is undecided, since the lowest states are too close to rank with confidence. DFT often gives a metal weak moments that the real one lacks, so this one's may not be real."]}, "run_times": {"this_calculation": ["r²SCAN single point with force-theorem magnetic anisotropy, stopped by an error (5 atoms, 500 k-points, spin-polarised): 14 s on 16 vCPUs (AMD EPYC)."]}}